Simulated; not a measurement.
{"material": "amorphous SiO₂/largely crystalline HfO₂ with an oxide layer of Nd", "family": "dipole layers between amorphous silica and largely crystalline hafnia", "design": {"dopant": "Nd", "codopant": null, "share": 50}, "added_cations_1e14_per_cm2": {"Nd": 7.26}, "method": "Learned potentials made this structure. NEP89 quenched the two films, and PET-MAD relaxed them, and then, with every mass set to 25 u, melted the middle of the stack at 5000 K, held it at 3200 K for 4.5 ps, cooled it to 1400 K in 9 ps and then to 100 K, and relaxed it. r²SCAN in our DFT code at 500 eV (PAW, Γ point, dipole correction) then relaxed it for up to 12 steps, towards 0.12 eV/Å. Atoms tagged 0 stayed where the potentials put them, and those tagged 2 moved as one body. The undoped stacks' and crystalline oxides' values were calculated beforehand in our DFT code, with the same PAW files. A threshold shift is the vacuum step of a blank, which is the same stack with a layer of HfO₂, less this stack's. The learned potential is poor for open 4f shells, so it melted La in place of Nd, and only the DFT relaxation tells the two apart. There Nd is trivalent, with its 4f electrons held in the core, so their levels are left out of the gap.", "check_against_measurements": "This method missed its check: for six elements, differences between mean shifts were 0.32 V off, where 0.25 was allowed and predicting no change gives 0.44. That supports a large change's direction, and not its size. The other quantities are unchecked. No measured shift was compared for Nd.", "limits": "There is no silicon channel, gate metal or fixed charge, and the layer was put at the interface by hand. The potentials have no explicit long-range electrostatics. PET-MAD's energies favour large dipoles more than r²SCAN's do, so it probably exaggerates differences between layers. The slab's free faces can set its gap. The melt's height is fixed by an assumed volume for each oxide, which the added thickness mostly repeats.", "note": "This is one small glass. Its step scatters from glass to glass by 0.6 to 1.2 V, depending on the layer, so only the mean of many is a prediction. A state's shares are as our DFT code divides it among the atoms, and another division would give other shares.", "caution": "Some of these results are doubtful; see the notes after them.", "zero_of_the_shifts": "The blank only adds HfO₂ to HfO₂, which should shift nothing, yet its vacuum step lies 0.26 ± 0.05 V from that of the stack with no layer, for an unknown cause. So the zero of these shifts is unsure by about that much, and those from the blank were mostly more negative than the measured ones.", "threshold_shift_of_all_cells_V": {"mean": -0.508, "standard_error": 0.069, "cells": 127, "mean_from_the_stack_with_no_layer": -0.242}, "r2SCAN": {"vacuum_step_hafnia_less_silica_eV": -0.596, "slab_gap_eV": 4.349, "highest_filled_state_shares": {"O": 0.95, "Si": 0.0, "Hf": 0.05, "Nd": 0.0}, "lowest_empty_state_shares": {"O": 0.57, "Si": 0.13, "Hf": 0.06, "Nd": 0.24}, "threshold_shift_V": -0.963, "largest_force_left_eV_per_angstrom": 0.345, "dopants": {"Nd": {"effective_coordination_number": 5.54, "oxygen_bond_angstrom": 2.397, "share_of_its_oxygens_on_Si": 0.55, "share_of_its_oxygens_on_Hf": 0.48}}, "Si_O_Si_bridges": 42, "oxygens_on_one_Si": 13, "O_O_bonds": 0}, "structure_from_the_learned_potentials": {"cell_angstrom": [10.5, 10.5, 29.0], "elements": "O O Si O O O O Si Si O O Si O O O Si O O Si Si Si O O Si O O O Si O O Si Si O O O O O Si Si O O O Si Si O O Si O O Si O O O O O O O O O Si O Si Si O O O O Si Si O O Si O Hf O Hf O Hf Hf O O Hf Hf O O O O Hf O O O O O O O Hf O Hf O Hf O Hf O O Hf O O Hf O O O Hf O Hf O O O O O Hf O O O Hf O O O O Hf Hf O Hf Hf Hf O O O Hf O O O O O Hf O O O Nd Nd O O O Nd O Nd Nd O O Nd Nd O O O Nd", "tags": "01110100010100111001001000001100110001001010111011101010000110101111011111221112112122221122211211111212211122222222111112111212122112122221122211111111111111111111", "positions_angstrom": [[2.293, 9.936, 7.055], [4.48, 5.204, 13.955], [7.031, 9.309, 14.291], [6.494, 7.827, 10.25], [10.026, 10.475, 7.261], [0.314, 6.671, 9.667], [7.614, 9.796, 5.952], [3.198, 8.731, 6.461], [0.568, 2.601, 8.528], [9.893, 7.977, 16.541], [9.346, 1.275, 5.164], [3.806, 3.736, 14.021], [1.461, 1.271, 8.536], [9.196, 4.045, 5.295], [2.547, 5.271, 10.809], [6.362, 6.308, 9.695], [9.743, 0.746, 11.387], [6.15, 9.936, 8.107], [1.002, 10.329, 7.955], [8.252, 4.949, 11.76], [3.392, 6.002, 7.337], [3.493, 7.612, 7.614], [8.693, 3.329, 11.709], [0.441, 7.893, 5.661], [5.853, 1.203, 6.146], [0.282, 7.858, 7.302], [1.754, 5.787, 7.404], [6.083, 5.442, 6.603], [9.296, 8.574, 10.934], [5.901, 10.483, 10.607], [0.398, 6.431, 8.113], [9.341, 2.633, 6.084], [7.519, 5.355, 10.36], [3.648, 3.171, 10.513], [2.081, 8.043, 5.389], [0.166, 2.857, 6.986], [4.703, 9.292, 5.979], [3.844, 4.674, 9.914], [6.062, 10.117, 6.491], [10.09, 9.16, 5.08], [0.717, 2.886, 11.708], [6.029, 2.026, 8.606], [2.843, 7.983, 15.535], [9.2, 10.286, 5.855], [0.403, 9.715, 9.397], [1.401, 3.65, 9.44], [5.831, 8.974, 11.288], [9.614, 5.577, 7.517], [9.354, 2.058, 14.987], [2.103, 3.621, 11.068], [9.702, 2.463, 9.428], [6.267, 6.156, 8.046], [4.096, 7.936, 14.563], [4.55, 5.86, 6.136], [4.325, 8.531, 11.547], [10.116, 6.56, 5.149], [7.469, 5.895, 5.83], [5.995, 3.833, 6.607], [8.076, 2.392, 7.064], [6.599, 0.493, 9.239], [2.634, 3.704, 12.825], [9.087, 5.544, 5.94], [9.81, 2.336, 11.026], [3.85, 4.76, 8.307], [0.971, 7.605, 12.117], [1.177, 7.631, 18.359], [6.679, 9.05, 12.684], [10.327, 7.292, 11.079], [6.465, 2.39, 7.089], [9.491, 6.05, 11.829], [8.202, 0.138, 9.462], [9.526, 10.05, 10.241], [6.375, 4.704, 20.188], [8.107, 0.898, 19.764], [4.626, 0.609, 21.911], [8.118, 1.87, 23.49], [6.401, 10.019, 20.282], [3.016, 8.716, 18.555], [6.459, 3.5, 18.294], [6.364, 3.022, 23.919], [4.796, 2.174, 17.802], [6.409, 8.742, 18.74], [9.865, 4.456, 22.388], [9.923, 4.702, 20.272], [4.626, 5.858, 21.905], [9.872, 0.58, 23.864], [1.115, 0.614, 21.906], [4.62, 7.118, 23.487], [9.844, 2.018, 20.086], [1.685, 1.092, 15.078], [9.874, 8.271, 23.917], [8.122, 8.586, 22.104], [4.623, 8.585, 22.098], [2.805, 9.957, 20.136], [0.771, 5.06, 18.063], [4.619, 1.871, 23.49], [6.348, 2.035, 19.862], [4.679, 6.084, 19.783], [8.102, 10.005, 18.258], [9.78, 3.471, 18.644], [2.981, 7.25, 19.984], [1.116, 1.871, 23.489], [6.931, 7.803, 15.012], [1.115, 3.338, 22.097], [1.118, 7.122, 23.484], [2.846, 1.938, 19.699], [2.885, 9.277, 16.508], [1.17, 6.142, 19.854], [6.375, 0.58, 23.862], [4.618, 3.332, 22.095], [2.868, 5.829, 23.849], [9.871, 9.708, 22.39], [8.114, 5.864, 21.906], [2.867, 4.452, 22.385], [8.116, 3.337, 22.099], [1.11, 5.862, 21.904], [10.358, 5.356, 15.214], [2.831, 4.77, 20.138], [6.526, 3.945, 16.212], [0.77, 6.51, 16.546], [4.787, 7.577, 18.155], [2.869, 8.268, 23.915], [0.816, 2.319, 18.002], [4.618, 0.979, 19.712], [2.863, 6.606, 16.485], [6.369, 5.829, 23.863], [1.391, 7.777, 14.847], [6.369, 8.27, 23.92], [9.755, 8.652, 18.602], [6.374, 9.704, 22.393], [8.126, 0.613, 21.908], [1.047, 0.896, 19.683], [8.072, 6.099, 19.818], [6.367, 4.455, 22.389], [0.757, 10.132, 18.134], [9.866, 3.022, 23.917], [2.869, 0.579, 23.857], [8.12, 7.118, 23.491], [2.868, 3.02, 23.915], [9.845, 7.204, 20.027], [9.824, 9.964, 20.254], [1.121, 8.588, 22.093], [9.865, 5.83, 23.859], [2.872, 9.704, 22.39], [2.946, 3.58, 15.433], [7.624, 5.058, 13.236], [8.671, 9.516, 14.34], [10.343, 0.075, 15.828], [4.096, 0.841, 15.76], [5.019, 5.673, 10.405], [4.718, 10.072, 18.269], [8.195, 2.262, 18.134], [9.143, 7.16, 14.193], [8.174, 4.788, 18.291], [5.427, 6.14, 15.911], [7.241, 2.823, 14.452], [4.835, 2.484, 14.042], [6.33, 7.283, 20.176], [0.761, 3.145, 14.396], [2.851, 3.58, 17.976], [6.195, 0.04, 14.937], [4.883, 4.935, 18.106], [7.965, 7.507, 18.312], [3.172, 6.962, 12.536]]}, "structure_after_r2SCAN": {"cell_angstrom": [10.5, 10.5, 29.0], "elements": "O O Si O O O O Si Si O O Si O O O Si O O Si Si Si O O Si O O O Si O O Si Si O O O O O Si Si O O O Si Si O O Si O O Si O O O O O O O O O Si O Si Si O O O O Si Si O O Si O Hf O Hf O Hf Hf O O Hf Hf O O O O Hf O O O O O O O Hf O Hf O Hf O Hf O O Hf O O Hf O O O Hf O Hf O O O O O Hf O O O Hf O O O O Hf Hf O Hf Hf Hf O O O Hf O O O O O Hf O O O Nd Nd O O O Nd O Nd Nd O O Nd Nd O O O Nd", "tags": "01110100010100111001001000001100110001001010111011101010000110101111011111221112112122221122211211111212211122222222111112111212122112122221122211111111111111111111", "positions_angstrom": [[2.293, 9.936, 7.055], [4.239, 5.518, 13.635], [6.637, 9.518, 14.112], [6.499, 7.882, 10.166], [10.026, 10.475, 7.261], [0.194, 6.657, 9.656], [7.614, 9.796, 5.952], [3.198, 8.731, 6.461], [0.568, 2.601, 8.528], [9.389, 8.186, 16.163], [9.346, 1.275, 5.164], [3.587, 4.054, 13.845], [1.461, 1.271, 8.536], [9.196, 4.045, 5.295], [2.489, 5.362, 10.651], [6.34, 6.357, 9.666], [9.682, 0.773, 11.358], [6.15, 9.936, 8.107], [1.002, 10.329, 7.955], [8.179, 4.994, 11.686], [3.392, 6.002, 7.337], [3.493, 7.612, 7.614], [8.609, 3.387, 11.623], [0.441, 7.893, 5.661], [5.853, 1.203, 6.146], [0.282, 7.858, 7.302], [1.754, 5.787, 7.404], [6.083, 5.442, 6.603], [9.272, 8.61, 10.954], [5.973, 10.604, 10.598], [0.398, 6.431, 8.113], [9.341, 2.633, 6.084], [7.496, 5.383, 10.269], [3.577, 3.233, 10.552], [2.081, 8.043, 5.389], [0.166, 2.857, 6.986], [4.703, 9.292, 5.979], [3.827, 4.704, 9.91], [6.062, 10.117, 6.491], [10.09, 9.16, 5.08], [0.62, 2.943, 11.639], [6.029, 2.026, 8.606], [2.435, 8.46, 15.052], [9.2, 10.286, 5.855], [0.4, 9.716, 9.393], [1.364, 3.686, 9.4], [5.685, 9.049, 11.068], [9.614, 5.577, 7.517], [9.136, 2.239, 14.606], [2.003, 3.733, 11.023], [9.68, 2.461, 9.389], [6.267, 6.156, 8.046], [3.649, 8.347, 14.045], [4.55, 5.86, 6.136], [4.15, 8.704, 10.927], [10.116, 6.56, 5.149], [7.469, 5.895, 5.83], [5.995, 3.833, 6.607], [8.076, 2.392, 7.064], [6.633, 0.526, 9.2], [2.383, 3.939, 12.714], [9.087, 5.544, 5.94], [9.73, 2.362, 10.992], [3.85, 4.76, 8.307], [1.022, 7.59, 11.994], [0.811, 8.12, 17.902], [6.267, 8.945, 12.583], [10.279, 7.305, 11.084], [6.465, 2.39, 7.089], [9.377, 6.126, 11.856], [8.228, 0.139, 9.382], [9.517, 10.062, 10.222], [5.976, 5.163, 19.745], [7.699, 1.343, 19.305], [4.212, 1.07, 21.456], [7.704, 2.332, 23.035], [5.978, 10.475, 19.833], [2.649, 9.134, 18.117], [6.059, 3.953, 17.894], [5.95, 3.483, 23.464], [4.394, 2.602, 17.426], [5.999, 9.175, 18.301], [9.45, 4.918, 21.933], [9.514, 5.161, 19.825], [4.211, 6.32, 21.451], [9.457, 1.042, 23.409], [0.7, 1.075, 21.452], [4.206, 7.58, 23.032], [9.445, 2.464, 19.621], [1.527, 1.422, 14.719], [9.459, 8.733, 23.462], [7.707, 9.048, 21.649], [4.208, 9.047, 21.644], [2.342, 10.391, 19.653], [0.444, 5.512, 17.671], [4.204, 2.332, 23.035], [5.955, 2.489, 19.455], [4.276, 6.533, 19.362], [7.664, 10.441, 17.824], [9.388, 3.921, 18.202], [2.591, 7.703, 19.562], [0.701, 2.333, 23.034], [6.46, 8.097, 14.988], [0.7, 3.799, 21.643], [0.703, 7.583, 23.029], [2.43, 2.348, 19.28], [2.625, 9.684, 16.089], [0.776, 6.623, 19.418], [5.96, 1.042, 23.407], [4.203, 3.794, 21.64], [2.453, 6.29, 23.394], [9.456, 10.17, 21.936], [7.699, 6.326, 21.452], [2.452, 4.913, 21.93], [7.701, 3.798, 21.645], [0.695, 6.323, 21.449], [10.068, 5.656, 14.896], [2.437, 5.227, 19.72], [6.155, 4.394, 15.86], [0.429, 6.916, 16.142], [4.386, 7.981, 17.709], [2.454, 8.73, 23.46], [0.441, 2.808, 17.542], [4.23, 1.426, 19.28], [2.479, 7.026, 15.923], [5.954, 6.29, 23.408], [0.884, 8.477, 14.63], [5.954, 8.732, 23.466], [9.316, 9.087, 18.132], [5.959, 10.165, 21.938], [7.712, 1.075, 21.454], [0.611, 1.32, 19.174], [7.679, 6.548, 19.378], [5.952, 4.917, 21.935], [0.209, 10.613, 17.556], [9.451, 3.484, 23.462], [2.454, 1.041, 23.403], [7.705, 7.58, 23.036], [2.453, 3.482, 23.46], [9.459, 7.662, 19.561], [9.439, 10.413, 19.784], [0.706, 9.05, 21.638], [9.45, 6.291, 23.404], [2.457, 10.166, 21.935], [2.727, 3.981, 15.252], [7.399, 5.117, 13.084], [8.269, 9.652, 14.058], [10.171, 0.186, 15.219], [3.784, 1.226, 15.49], [4.987, 5.739, 10.394], [4.322, 10.514, 17.832], [7.777, 2.715, 17.696], [8.52, 7.274, 14.095], [7.789, 5.246, 17.856], [4.89, 6.492, 15.644], [6.982, 3.041, 14.302], [4.616, 2.808, 13.85], [5.909, 7.742, 19.754], [0.538, 3.419, 14.253], [2.457, 3.998, 17.679], [5.861, 0.333, 14.631], [4.444, 5.358, 17.704], [7.542, 7.952, 17.915], [3.205, 7.145, 12.12]]}, "notes_on_the_results": {"known_limit": "Where our DFT code holds a lanthanide's 4f shell in the core, it uses pslibrary's PAW files with an added f projector. That projector was set by agreement with VASP, so a repeat in VASP isn't wholly independent. "}, "run_times": ["melt and quench of 2 cells with the learned potential PET-MAD, 64 runs (164 atoms): 2,869 to 5,592 s each on 4 vCPUs (AMD EPYC, Intel Xeon).", "r²SCAN relaxation in our DFT code, 127 runs (164 atoms): 146 to 1,504 s each on 16 vCPUs (AMD EPYC, Intel Xeon).", "HSE06 single point in our DFT code, 4 runs (164 atoms): 504 to 680 s each on 16 vCPUs (AMD EPYC, Intel Xeon)."]}